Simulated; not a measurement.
{"title": "On bare rutile SnO₂(110), B(CH₃)₃ converts the oxide: one Sn atom leaves with CH₃ ligands, and the rest of the reagent stays", "sort": "conversion", "process": "A model of a step in thermal atomic layer etching. Materials and reagents are varied systematically, so this pair needn't be a known or workable etch.", "surface": "bare rutile SnO₂(110). The reacting atom is one of the top Sn atoms, chosen for its low coordination. It starts with 5 O as neighbours.", "notation": "Each energy is that of its equation's right side less the left, so it's negative where energy is released. What isn't in square brackets is a gas.", "series": [{"series": "On oxides, B(CH₃)₃ converts the oxide: a metal atom leaves with CH₃ ligands, and the rest of the reagent stays", "what_changes": "the surface", "here": "bare rutile SnO₂(110)"}, {"series": "On the (110) face of a rutile dioxide, B(CH₃)₃ converts the oxide: a metal atom leaves with CH₃ ligands, and the rest of the reagent stays", "what_changes": "the compound", "here": "SnO₂"}, {"series": "On bare rutile SnO₂(110), a reagent converts the oxide: one Sn atom leaves with CH₃ ligands, and the rest of the reagent stays", "what_changes": "the reagent", "here": "B(CH₃)₃"}, {"series": "On bare rutile SnO₂(110), M(CH₃)₃ converts the oxide: one Sn atom leaves with CH₃ ligands, and the rest of the reagent stays", "what_changes": "the central atom M", "here": "B"}], "method": {"slab": "The slab was cut from the bulk crystal, with 4 trilayers, of which the lowest 2 are held. Its back is bare and relaxed. For this record DFT relaxed all but the 72 held atoms of the slab's 144 (Sn₄₈O₉₆), in a periodic cell of 11.71 by 11.71 Å at 70° (1.29 nm²) that is 32.5 Å high.", "dft": "Plane-wave PAW DFT in our DFT code, with a cutoff of 570 eV (around which the plane waves fade out), the Γ point alone, Gaussian smearing of 0.02 eV and a dipole correction. Each gas is one molecule in a box, at the same cutoff. Structures were converged on r²SCAN+rVV10's own forces, to 0.03 eV/Å unless a doubt says otherwise, by our optimiser, in which a learned potential only chooses the next point. Each energy is then a single point with a search for lower electronic states, magnetic ones included. The values in HSE06-D3(BJ), rev-vdW-DF2, RPBE and ωB97M-V are such single points on r²SCAN+rVV10's structures, and not those methods' own minima or saddles. RPBE has no dispersion term, so can put a state that dispersion binds, as it does a large adsorbed molecule, far too high.", "search": "Each changed surface was searched with the potential PET-MAD-S 1.6, learned from r²SCAN without spin, with D3(BJ) added, in 624 relaxations from random starts, short hot dynamics, ligands placed anew and hops of anions. Only forms in which every ligand is whole and bonded to some metal atom or the new centre, and no other metal atom has moved by over 1.6 Å, were counted. Those counts include a deeper search, from new starts and with more moves of anions, for the surface with 2 B in place of its Sn atom, and 2 CH₃ adsorbed. Molecules' shapes and spins were searched with the learned potential OrbMol-v2. DFT relaxed the lowest one or few of each, and its own lowest is given. A lower form may exist."}, "known_errors": ["This sort of step hasn't been checked against measurements on surfaces.", "A search with twice the effort and another seed led DFT to a form of one of the changed surfaces over 0.1 eV lower in 11 of 46 repeated cases (by up to 1.33 eV). Those repeats were made without any deeper search. On halides, slabs with 1.5 to 2.1 times the atoms changed 12 cases' energies by 0.076 eV on average (2.1% of their mean size), and by at most 0.22. VASP, on the same structures and where it found the same total moments, changed 26 cases' energies by 0.035 eV on average (1.3% of their mean size), and by at most 0.18. A finer k-mesh changed 24 cases' energies by 0.007 eV on average (0.2% of their mean size), and by at most 0.08.", "With two or more ligands on the atom, one search alone can miss a far lower form. ", "Molecules and crystals passed our check of the changes between like cases, against measured or tabulated enthalpies, which include the vibrations that these energies lack. r²SCAN+rVV10's mean errors, with their shares of the enthalpies' mean size, were 0.17 eV (5%) for 19 sublimations of halides, 0.10 eV (9%) for 13 gaseous dimers and adducts, 0.31 eV (33%) for 9 gas reactions that each exchange two to four F for Cl (half of it from InF₃ alone) and 0.33 eV (35%) for 4 reactions that form gaseous acetylacetonates. In the first two groups its values mostly lie above the enthalpies. On r²SCAN+rVV10's structures the four shares were 4, 8, 50 and 52% in HSE06-D3(BJ); 11, 10, 39 and 46% in rev-vdW-DF2; 43, 42, 41 and 53% in RPBE; 4, 5, 35 and 24% in ωB97M-V.", "Energies are electronic ones, extrapolated to no smearing, with no zero-point, thermal or entropy terms and no spin–orbit coupling. They hold for this slab and coverage, and the slab's size wasn't varied for this case.", "These are differences between minima. No barrier was calculated, nor any decomposition of the ligands, and each gas is the one written molecule, though some would condense or form larger ones.", "A conversion counts from the free reagent and the bare surface, so it includes the binding of all that stays. The merely adsorbed reagent may lie far lower, so a negative value doesn't show that the oxide is etched."], "doubts": ["Binding on this face changes with the number of layers. On the bare slab, split water is bound about 0.1 eV (6%) more weakly than with five or six."], "values": [{"quantity": "energy of the conversion", "definition": "[the starting surface] + 2 B(CH₃)₃ → [the surface with 2 B in place of its Sn atom, and 2 CH₃ adsorbed] + Sn(CH₃)₄", "eV": {"r²SCAN+rVV10": -3.25, "HSE06-D3(BJ)": -3.51, "rev-vdW-DF2": -3.42, "RPBE": -2.4, "ωB97M-V": -3.76}, "agreement": "The 4 methods with dispersion agree on the sign, and span 0.51 eV, or 16% of r²SCAN+rVV10's value. RPBE, without dispersion, has the same sign as r²SCAN+rVV10."}], "notes": ["In the search for the surface with 2 B in place of its Sn atom, and 2 CH₃ adsorbed, the learned potential met a form 0.87 eV below its own lowest, in which a ligand broke up or bonded to another atom than a metal's, and which DFT didn't calculate. That form was passed over, so the state may be metastable."], "states": {"about": "All of these are r²SCAN+rVV10's, unless a key names another method. An atom's number is its place in the cell, and a bonded neighbour is any atom within about 1.3 times the sum of the covalent radii. A slab's gap and edges are those of the whole thin slab at its k-points, surface states and underside included, so they aren't the material's own. Where a molecule has no bound empty level, its LUMO is a state of its box. The dipole is the whole cell's, and is positive where its positive end is on top. Numbers differ from state to state. Positions are those of the reacting atom, its ligands and their bonded neighbours, or of the atoms around a vacancy, with the vacuum along +z.", "each": [{"state": "the starting surface", "formula": "Sn₄₈O₉₆", "bonded_neighbours_Å": {"Sn116": "O104 1.98, O127 2.05, O128 2.05, O134 2.05, O133 2.05"}, "bonds_that_tie_it_to_the_surface_Å": {"Sn116": [1.98, 2.05, 2.05, 2.05, 2.05]}, "bader_charges_e": {"Sn116": 2.53}, "gap_eV": {"r²SCAN+rVV10": 1.44, "HSE06-D3(BJ)": 2.43}, "band_edges_from_the_vacuum_eV": {"r²SCAN+rVV10": {"highest_filled": -7.84, "lowest_empty": -6.4}, "HSE06-D3(BJ)": {"highest_filled": -8.65, "lowest_empty": -6.22}}, "dipole_e_Å": -0.02, "positions_Å": "O104 12.41 4.58 15.33; Sn116 12.40 4.58 17.31; O127 10.38 4.69 17.60; O128 13.00 6.52 17.60; O133 11.81 2.64 17.60; O134 14.43 4.48 17.60"}, {"state": "B(CH₃)₃", "formula": "BC₃H₉", "bonded_neighbours_Å": {"B1": "C10 1.57, C2 1.57, C6 1.57"}, "bader_charges_e": {"B1": 2.08, "C10": -0.67}}, {"state": "the surface with 2 B in place of its Sn atom, and 2 CH₃ adsorbed", "formula": "Sn₄₇B₂C₂H₆O₉₆", "bonded_neighbours_Å": {"B144": "O133 1.47, O132 1.48, O104 1.51, O127 1.51", "B145": "O127 1.33, O126 1.37, O142 1.41"}, "bonds_that_tie_it_to_the_surface_Å": {"B144": [1.47, 1.48, 1.51, 1.51], "B145": [1.33, 1.37, 1.41]}, "ligands'_bonds_to_metal_atoms_Å": ["CH₃: C146–Sn116 2.12", "CH₃: C150–Sn115 2.13"], "bader_charges_e": {"B144": 2.44, "B145": 2.42, "C146": -0.34, "C150": -0.36, "sum over the ligands": -0.37}, "gap_eV": {"r²SCAN+rVV10": 1.4, "HSE06-D3(BJ)": 2.4}, "band_edges_from_the_vacuum_eV": {"r²SCAN+rVV10": {"highest_filled": -7.28, "lowest_empty": -5.88}, "HSE06-D3(BJ)": {"highest_filled": -8.08, "lowest_empty": -5.69}}, "dipole_e_Å": 0.29, "positions_Å": "O104 12.46 4.55 15.43; Sn115 9.92 2.76 17.55; Sn116 15.09 6.21 17.49; O126 10.18 4.90 17.53; O127 12.49 5.40 17.70; O132 12.12 2.97 17.23; O133 14.30 4.26 16.98; O142 10.82 6.86 18.62; B144 12.84 4.21 16.85; B145 11.23 5.66 18.00; C146 14.60 6.28 19.56; H147 14.23 5.29 19.82; H148 15.54 6.49 20.06; H149 13.87 7.07 19.72; C150 10.08 2.83 19.67; H151 11.12 3.03 19.93; H152 9.42 3.64 19.99; H153 9.78 1.87 20.08"}, {"state": "Sn(CH₃)₄", "formula": "SnC₄H₁₂", "bonded_neighbours_Å": {"Sn1": "C14 2.15, C6 2.15, C10 2.15, C2 2.15"}, "bader_charges_e": {"Sn1": 1.61, "C2": -0.39, "C6": -0.39, "C10": -0.39, "C14": -0.39}, "homo_lumo_gap_eV": {"r²SCAN+rVV10": 6.39, "HSE06-D3(BJ)": 6.62}, "positions_Å": "Sn1 8.67 8.25 9.00; C2 9.98 7.96 10.68; H3 10.98 8.34 10.45; H4 9.60 8.49 11.55; H5 10.06 6.90 10.92; C6 6.70 7.53 9.50; H7 6.03 7.64 8.65; H8 6.74 6.47 9.77; H9 6.29 8.09 10.34; C10 8.56 10.34 8.51; H11 7.89 10.50 7.67; H12 8.20 10.91 9.37; H13 9.55 10.72 8.24; C14 9.42 7.16 7.30; H15 9.51 6.10 7.54; H16 8.75 7.27 6.45; H17 10.41 7.53 7.02"}]}, "run_times": ["r²SCAN+rVV10 relaxation in our DFT code, with the learned potential PET-MAD choosing the steps, 2 runs (144 to 153 atoms): 75 to 77 s each on 16 vCPUs (AMD EPYC).", "r²SCAN+rVV10 single point in our DFT code, with a search for lower electronic states, 2 runs (144 to 153 atoms): 75 to 246 s each on 16 vCPUs (AMD EPYC, Intel Xeon).", "search for low forms with the learned potential PET-MAD and D3(BJ), 4 runs (147 to 153 atoms): 2,879 to 4,379 s each on 16 vCPUs (AMD EPYC, Intel Xeon).", "search for low forms with the learned potential PET-MAD and D3(BJ) (144 atoms): 1,638 s on 32 vCPUs (Intel Xeon).", "rev-vdW-DF2 single point in our DFT code, with a search for lower electronic states, 2 runs (144 to 153 atoms): 55 to 143 s each on 16 vCPUs (AMD EPYC, Intel Xeon).", "RPBE single point in our DFT code, with a search for lower electronic states, 2 runs (144 to 153 atoms): 53 to 66 s each on 16 vCPUs (AMD EPYC).", "HSE06-D3(BJ) single point in our DFT code, with a search for lower electronic states (144 atoms): 14 s on one H200.", "ωB97M-V single point in our DFT code, with a search for lower electronic states (144 atoms): 31 s on one H200.", "search for a molecule's low forms with the learned potential OrbMol-v2, 2 runs (13 to 17 atoms): 21 to 56 s each on 8 vCPUs (AMD EPYC).", "r²SCAN+rVV10 relaxation of a molecule in our DFT code, with the learned potential OrbMol-v2 choosing the steps, 2 runs (13 to 17 atoms): 19 to 38 s each on 16 vCPUs (AMD EPYC).", "r²SCAN+rVV10 single point of a molecule in our DFT code, with a search for lower electronic states, 2 runs (13 to 17 atoms): 42 to 147 s each on 8 vCPUs (AMD EPYC, AMD EPYC 9755).", "rev-vdW-DF2 single point of a molecule in our DFT code, with a search for lower electronic states, 2 runs (13 to 17 atoms): 24 to 106 s each on 8 vCPUs (AMD EPYC, AMD EPYC 9755).", "RPBE single point of a molecule in our DFT code, with a search for lower electronic states, 2 runs (13 to 17 atoms): 14 to 48 s each on 8 vCPUs (AMD EPYC, AMD EPYC 9755).", "HSE06-D3(BJ) single point of a molecule in our DFT code, with a search for lower electronic states (13 atoms): 39 s on 8 vCPUs (AMD EPYC).", "a run of our DFT code that needed more memory (13 atoms): 47 s on 8 vCPUs (AMD EPYC).", "ωB97M-V single point of a molecule in our DFT code, with a search for lower electronic states (13 atoms): 16 s on one H200.", "HSE06-D3(BJ) single point in our DFT code, with a search for lower electronic states (153 atoms): 20 s on one H100.", "ωB97M-V single point in our DFT code, with a search for lower electronic states (153 atoms): 50 s on one H100.", "HSE06-D3(BJ) single point of a molecule in our DFT code, with a search for lower electronic states (17 atoms): 37 s on 16 vCPUs (AMD EPYC).", "ωB97M-V single point of a molecule in our DFT code, with a search for lower electronic states (17 atoms): 197 s on 16 vCPUs (Intel Xeon)."]}